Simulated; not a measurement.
{"formula": "La2O3", "space_group": "P-3m1", "property": "a dopant's or impurity's charge states, levels and formation energy", "of": {"defect": "Pd on La's site"}, "series": ["Guests on La's site in La2O3 (P-3m1)", "Pd on La's site in different crystals"], "results": {"r²SCAN": {"method": {"name": "r²SCAN supercell at one k-point, searched from several starting structures in PBEsol, corrected for its size, and set against HSE06's band edges, with the energies of the states that are stable or nearly so from a larger supercell of 120 atoms", "program": "VASP 6.6.1 for the supercells and the alignment of the band edges, and our DFT code for the host's permittivities, gap in HSE06 and competing phases, with our own scripts for the search, the relaxations and the size correction", "known_error": "As it's run here, against 33 measured levels of 4d and 5d metals on a site (21 in Si or Ge), this method was 0.18 eV off on average, or 14% of the gap (35% at worst), and mostly too high, where guessing mid-gap is 26% off. Any that it didn't find in the gap (5) count as at its edge. That passed our mark. The tests of the method as it's run here weren't blind: the calculation, and our rules for which values count, were refined after results on those cases had been seen, though nothing was fitted to them. Formation energies were checked only for 8 interstitial 3d metals in Si, and were 0.43 eV (16%) from measured ones on average, and mostly too low.", "formation_energies": "They are VASP's, all lowered by 0.09 eV, which is our DFT code's difference from it on single points at a charge of −1, each with its own elements. That is because VASP's PAW files here are lighter."}, "values": {"host_band_gap_in_HSE06_eV": 5.28, "stable_charges": [3, 2, 1, -1, -3], "further_charges_may_be_stable": true, "transition_levels": [{"charges": "+3/+2", "above_valence_band_eV": 0.82, "below_conduction_band_eV": 4.46}, {"charges": "+2/+1", "above_valence_band_eV": 0.85, "below_conduction_band_eV": 4.43}, {"charges": "+1/-1", "above_valence_band_eV": 1.49, "below_conduction_band_eV": 3.79}, {"charges": "-1/-3", "above_valence_band_eV": 3.28, "below_conduction_band_eV": 2.01}], "formation_energy_with_fermi_level_at_valence_band_top_eV": {"+3": -1.1, "+2": -0.28, "+1": 0.57, "0": 2.19, "-1": 3.55, "-2": 6.99, "-3": 10.1}, "formation_energy_with_fermi_level_in_mid_gap_eV": 0.91, "growth_for_these_energies": {"favours_the_defect": "most", "chemical_potentials_from_elements_at_0_K_eV": {"Pd": -0.51, "La": -7.53}, "in_equilibrium_with": ["O₂ gas at 1000 K and 1 bar", "solid La₂Pd₂O₅ from the Materials Project"]}, "unpaired_electrons": {"+3": null, "+2": 1, "+1": 0, "-1": 0, "-3": 0}, "capture_of_a_carrier": {"charge_before": -3, "captures": "hole", "zero_phonon_line_eV": 3.12, "relaxation_energy_eV": 1.05, "mean_phonon_energy_meV": 39, "huang_rhys_factor": 27.1, "classical_barrier_to_nonradiative_capture_eV": 1.01, "emission_peak_if_radiative_eV": 2.06, "emission_width_at_300_K_eV": 0.6}}, "bader_charges": {"method": "Bader's partition of r²SCAN's density in our DFT code, on VASP's structures and spins, in units of e. They are usually much smaller than formal charges.", "by_the_cell's_charge": {"+3": {"guest": 1.3, "atom_that_it_replaces": 2.09, "nearest_neighbours": [{"element": "O", "count": 5, "mean_charge": -1.02, "in_the_perfect_crystal": -1.38}]}, "+2": {"guest": 1.09, "atom_that_it_replaces": 2.09, "nearest_neighbours": [{"element": "O", "count": 5, "mean_charge": -1.09, "in_the_perfect_crystal": -1.38}]}, "+1": {"guest": 1.4, "atom_that_it_replaces": 2.09, "nearest_neighbours": [{"element": "O", "count": 6, "mean_charge": -1.2, "in_the_perfect_crystal": -1.4}]}, "−1": {"guest": 0.79, "atom_that_it_replaces": 2.09, "nearest_neighbours": [{"element": "O", "count": 4, "mean_charge": -1.25, "in_the_perfect_crystal": -1.39}]}, "−3": {"guest": -0.04, "atom_that_it_replaces": 2.09, "nearest_neighbours": [{"element": "O", "count": 2, "mean_charge": -1.29, "in_the_perfect_crystal": -1.37}]}}}, "second_code": {"method": "Our DFT code repeated the stable states in r²SCAN as single points on VASP's structures and spins, with its own PAW files and its own energies of the elements. It then searched each for a lower electronic state, with the spin free and the atoms held. The structures, the band edges, any change in a larger supercell and any hydrogen-like estimate are taken from the first calculation, so those aren't checked.", "levels_above_valence_band": {"(+3/+2)": {"VASP_eV": 0.82, "dft_eV": 0.85, "difference_as_percent_of_the_gap": 0.5}, "(+2/+1)": {"VASP_eV": 0.85, "dft_eV": 0.88, "difference_as_percent_of_the_gap": 0.6}, "(+1/−1)": {"VASP_eV": 1.49, "dft_eV": 1.51, "difference_as_percent_of_the_gap": 0.3}, "(−1/−3)": {"VASP_eV": 3.28, "dft_eV": 3.27, "difference_as_percent_of_the_gap": -0.2}}, "formation_energy_from_the_elements_in_mid_gap": {"VASP_eV": 8.02, "dft_eV": 7.93, "difference_as_percent": -1.1}, "search_by_charge": {"+3": "It found no state more than 0.05 eV lower.", "+2": "It found no state more than 0.05 eV lower.", "+1": "It found no state more than 0.05 eV lower.", "−1": "It found no state more than 0.05 eV lower.", "−3": "It found no state more than 0.05 eV lower."}}, "g0w0": {"method": "Our DFT code ran G₀W₀ from r²SCAN, without spin–orbit coupling, on the host's own cell, with a k-mesh of 5×5×4, and on the defect's closed shells, with the supercell's 60 sites and one k-point. A closed shell's quasiparticle gives the level with the atoms held, and our own code corrects that for the cell's size, taking its charge as a point. VASP's energy of the relaxation that follows is added where an electron leaves, and subtracted where one arrives. A level that takes several electrons at once is the mean of its steps. These levels weren't converged in the cell's size or checked against measurements, and a d or f level can depend strongly on the functional from which G₀W₀ starts.", "host's_gap_eV": 5.56, "levels": {"(+3/+2)": {"r²SCAN's_level_as_percent_of_HSE06's_gap": 15, "G₀W₀'s_level_above_its_valence_band_eV": 0.69, "as_percent_of_its_gap": 12, "steps": [{"from_charge": 3, "to_charge": 2, "G₀W₀'s_level_with_the_atoms_held_eV": 1.68, "r²SCAN's_relaxation_energy_eV": 0.99}]}, "(+2/+1)": {"r²SCAN's_level_as_percent_of_HSE06's_gap": 16, "no_value_in_G₀W₀": "Some of the charge went to a band."}, "(+1/−1)": {"r²SCAN's_level_as_percent_of_HSE06's_gap": 28, "G₀W₀'s_level_above_its_valence_band_eV": 1.41, "as_percent_of_its_gap": 25, "steps": [{"from_charge": 1, "to_charge": 0, "G₀W₀'s_level_with_the_atoms_held_eV": 3.42, "r²SCAN's_relaxation_energy_eV": 2.01, "change_in_a_larger_supercell_eV": 0.19}, {"from_charge": -1, "to_charge": 0, "G₀W₀'s_level_with_the_atoms_held_eV": 0.57, "r²SCAN's_relaxation_energy_eV": 0.64, "change_in_a_larger_supercell_eV": 0.01}]}, "(−1/−3)": {"r²SCAN's_level_as_percent_of_HSE06's_gap": 62, "G₀W₀'s_level_above_its_valence_band_eV": 3.33, "as_percent_of_its_gap": 60, "steps": [{"from_charge": -1, "to_charge": -2, "G₀W₀'s_level_with_the_atoms_held_eV": 4.83, "r²SCAN's_relaxation_energy_eV": 1.39, "change_in_a_larger_supercell_eV": 0.03}, {"from_charge": -3, "to_charge": -2, "G₀W₀'s_level_with_the_atoms_held_eV": 2.12, "r²SCAN's_relaxation_energy_eV": 1.05, "change_in_a_larger_supercell_eV": 0.03}]}}}}, "HSE06": {"method": {"name": "HSE06 supercell at one k-point, with the atoms relaxed from where r²SCAN left them after a search in PBEsol, and corrected for its size, with r²SCAN's changes of energy in a larger supercell of 120 atoms", "program": "Our DFT code, after the semilocal runs in VASP 6.6.1, with our own scripts for the search, the relaxations and the size correction", "known_error": "As it's run here, against 33 measured levels of 4d and 5d metals on a site (21 in Si or Ge), this method was 0.12 eV off on average, or 10% of the gap (32% at worst), and mostly too high, where guessing mid-gap is 26% off. Any that it didn't find in the gap (6) count as at its edge. That passed our mark. The tests of the method as it's run here weren't blind: the calculation, and our rules for which values count, were refined after results on those cases had been seen, though nothing was fitted to them."}, "values": {"host_band_gap_eV": 5.23, "stable_charges": [3, 2, 1, -1, -3], "further_charges_may_be_stable": true, "transition_levels": [{"charges": "+3/+2", "above_valence_band_eV": 0.79, "below_conduction_band_eV": 4.45}, {"charges": "+2/+1", "above_valence_band_eV": 1.22, "below_conduction_band_eV": 4.01}, {"charges": "+1/-1", "above_valence_band_eV": 1.26, "below_conduction_band_eV": 3.97}, {"charges": "-1/-3", "above_valence_band_eV": 3.22, "below_conduction_band_eV": 2.02}]}}, "DD-RSH-CAM": {"method": {"name": "DD-RSH-CAM supercell at one k-point, with the atoms relaxed from where r²SCAN left them after a search in PBEsol, and corrected for its size, with r²SCAN's changes of energy in a larger supercell of 120 atoms", "program": "Our DFT code, after the semilocal runs in VASP 6.6.1, with our own scripts for the search, the relaxations and the size correction", "known_error": "As it's run here, against 31 measured levels of 4d and 5d metals on a site (21 in Si or Ge), this method was 0.17 eV off on average, or 13% of the gap (32% at worst), and mostly too high, where guessing mid-gap is 25% off. Any that it didn't find in the gap (6) count as at its edge. That passed our mark. It gave no value for 2 more. The tests of the method as it's run here weren't blind: the calculation, and our rules for which values count, were refined after results on those cases had been seen, though nothing was fitted to them."}, "values": {"host_band_gap_eV": 6.23, "stable_charges": [3, 2, -1, -2, -3], "further_charges_may_be_stable": true, "transition_levels": [{"charges": "+3/+2", "above_valence_band_eV": 1.63, "below_conduction_band_eV": 4.6}, {"charges": "+2/-1", "above_valence_band_eV": 1.93, "below_conduction_band_eV": 4.3}, {"charges": "-1/-2", "above_valence_band_eV": 3.8, "below_conduction_band_eV": 2.43}, {"charges": "-2/-3", "above_valence_band_eV": 4.03, "below_conduction_band_eV": 2.2}], "capture_of_a_carrier": {"charge_before": -2, "captures": "hole", "zero_phonon_line_eV": 3.8, "relaxation_energy_eV": 2.2, "mean_phonon_energy_meV": 38, "huang_rhys_factor": 57.2, "classical_barrier_to_nonradiative_capture_eV": 0.29, "emission_peak_if_radiative_eV": 1.6, "emission_width_at_300_K_eV": 0.86}}}}, "agreement": "The functionals r²SCAN, HSE06 and DD-RSH-CAM agree that this defect can turn positive (a donor level) or negative (an acceptor level), but not on its charges: in r²SCAN and HSE06 it is stable at a charge of +3, +2, +1, −1 and −3; in DD-RSH-CAM at +3, +2, −1, −2 and −3. A level counts here however deep it is, and needn't dope the crystal. Further charges may be stable in each. Of the levels that can be compared, (+3/+2) differs most: r²SCAN, HSE06 and DD-RSH-CAM put it 16%, 15% and 26% of the way up their gaps, and differ by 11% of the gap. These results aren't independent: the hybrids start from r²SCAN's structures and spins, or from each other's, and try no other charge, and r²SCAN takes HSE06's band edges. At a charge of +3 their spins differ, with a net moment of 0 μB in r²SCAN, 2 μB in HSE06 and 2 μB in DD-RSH-CAM.", "formation_energy_from_the_elements_in_mid_gap": {"about": "The guest comes from its element at 0 K, and any atom that it replaces returns to its own, so no compound limits their chemical potentials. The Fermi level is in the middle of HSE06's gap, and each method has its own lowest charge there. The elements have r²SCAN's structures and magnetic orders in each method, but for weak moments and moves worth under 0.05 eV, and any change that r²SCAN found in a larger supercell is added in each. Unless it's noted otherwise, the r²SCAN and rev-vdW-DF2 values are VASP's, shifted by our DFT code's difference from it on single points in r²SCAN. The HSE06 value comes from the same code and supercells as its levels, with no dispersion forces. The rev-vdW-DF2 value comes from single points in VASP on r²SCAN's structures and spins, at each charge within 0.5 eV of the lowest in r²SCAN. HSE06's and rev-vdW-DF2's formation energies haven't been checked against measurements. HSE06's value rests on elemental La and Pd, and a hybrid is poorly suited to a metal with partly filled d bands.", "r²SCAN": {"program": "VASP, shifted towards our DFT code", "charge": -1, "energy_eV": 7.93}, "HSE06": {"program": "our DFT code", "charge": -1, "energy_eV": 7.56, "by_charge_with_fermi_level_at_valence_band_top_eV": {"+3": 5.64, "+2": 6.43, "+1": 7.65, "−1": 10.18, "−3": 16.61}}, "rev-vdW-DF2": {"program": "VASP, shifted towards our DFT code", "charge": -1, "energy_eV": 7.65}, "agreement": {"on_the_sign": "they agree", "spread_eV": 0.37, "spread_as_percent_of_the_mean_size": 5}}, "explaining_quantities": {"about": "These are for the first supercell, and the charges that came out stable, except those whose energy is only an estimate. Each functional relaxes from the last one's structure, and stops once it's predicted to gain under 8 meV more (16 in r²SCAN, after its first step), so distances may be a few hundredths of an Å off its own minimum, or still the last one's. One k-point can split bonds that should be equal, by as much as 6% for a soft centre in a narrow gap, and so a splitting of that size doesn't show a real distortion. A guest's move off its site may be false too. Orbitals are Kohn–Sham ones at the supercell's one k-point, which misses the band edges, and count from that functional's own valence-band top with no correction for the cell's charge, so they aren't transition levels. The nearest atoms needn't all be bonded.", "host_band_edges_on_r²SCAN's_structure_with_the_mean_potentials_aligned": {"r²SCAN": {"valence_band_top_eV": 0.0, "conduction_band_bottom_eV": 4.24}, "HSE06": {"valence_band_top_eV": -0.69, "conduction_band_bottom_eV": 4.59}}, "host_static_permittivity_in_r²SCAN_principal_values": [26.0, 26.0, 26.7], "r²SCAN": {"moments_and_shares": "within VASP's atomic spheres", "nearest_atoms_of_the_replaced_atom_Å": {"O": [2.36, 2.36, 2.36, 2.45, 2.73, 2.73, 2.73]}, "by_charge": {"+3": {"is_settled": false, "nearest_atoms_Å": {"O": [1.93, 1.97, 2.05, 2.05, 2.09, 3.08], "La": [3.42]}, "guest_off_its_site_Å": 0.67, "largest_move_of_a_host_atom_Å": 1.94, "the_cell's_moment_μB": 0, "highest_filled_orbital": {"eV": 0.03, "percent_on_the_guest": 14}, "lowest_empty_orbital": {"eV": 0.76, "percent_on_the_guest": 45}}, "+2": {"nearest_atoms_Å": {"O": [1.97, 2.0, 2.06, 2.12, 2.4], "La": [3.28, 3.37]}, "guest_off_its_site_Å": 0.86, "largest_move_of_a_host_atom_Å": 1.97, "the_cell's_moment_μB": 1, "moment_on_the_guest_μB": 0.47, "highest_filled_orbital": {"eV": 0.28, "percent_on_the_guest": 44}, "lowest_empty_orbital": {"eV": 1.09, "percent_on_the_guest": 51}}, "+1": {"nearest_atoms_Å": {"O": [2.1, 2.1, 2.1, 2.14, 2.14, 2.14], "La": [3.54]}, "guest_off_its_site_Å": 0.3, "largest_move_of_a_host_atom_Å": 1.08, "the_cell's_moment_μB": 0, "highest_filled_orbital": {"eV": 0.05, "percent_on_the_guest": 29}, "lowest_empty_orbital": {"eV": 2.13, "percent_on_the_guest": 52}}, "-1": {"nearest_atoms_Å": {"O": [2.01, 2.01, 2.06, 2.1], "La": [3.15, 3.18, 3.29]}, "guest_off_its_site_Å": 1.13, "largest_move_of_a_host_atom_Å": 0.34, "the_cell's_moment_μB": 0, "highest_filled_orbital": {"eV": 0.61, "percent_on_the_guest": 57}, "lowest_empty_orbital": {"eV": 3.25, "percent_on_the_guest": 58}}, "-3": {"nearest_atoms_Å": {"O": [2.06, 2.06, 2.81, 3.09], "La": [3.09, 3.13, 3.14]}, "guest_off_its_site_Å": 1.19, "largest_move_of_a_host_atom_Å": 1.08, "the_cell's_moment_μB": 0, "highest_filled_orbital": {"eV": 1.77, "percent_on_the_guest": 72}, "lowest_empty_orbital": {"eV": 4.25, "percent_on_the_guest": 7}}}}, "HSE06": {"moments_and_shares": "Hirshfeld's and Voronoi's, in our DFT code", "nearest_atoms_of_the_replaced_atom_Å": {"O": [2.36, 2.36, 2.36, 2.44, 2.73, 2.73, 2.73]}, "by_charge": {"+3": {"nearest_atoms_Å": {"O": [1.9, 1.91, 2.05, 2.08, 2.73], "La": [3.23, 3.29]}, "guest_off_its_site_Å": 1.03, "largest_move_of_a_host_atom_Å": 2.0, "the_cell's_moment_μB": 2, "moment_on_the_guest_μB": 0.57, "highest_filled_orbital": {"eV": 0.03, "percent_on_the_guest": 26}, "lowest_empty_orbital": {"eV": 1.77, "percent_on_the_guest": 39}}, "+2": {"nearest_atoms_Å": {"O": [1.96, 1.99, 2.05, 2.1, 2.38, 3.36], "La": [3.28]}, "guest_off_its_site_Å": 0.85, "largest_move_of_a_host_atom_Å": 1.98, "the_cell's_moment_μB": 1, "moment_on_the_guest_μB": 0.54, "highest_filled_orbital": {"eV": 0.23, "percent_on_the_guest": 19}, "lowest_empty_orbital": {"eV": 2.19, "percent_on_the_guest": 50}}, "+1": {"nearest_atoms_Å": {"O": [2.08, 2.08, 2.08, 2.12, 2.12, 2.12], "La": [3.54]}, "guest_off_its_site_Å": 0.3, "largest_move_of_a_host_atom_Å": 1.09, "the_cell's_moment_μB": 0, "highest_filled_orbital": {"eV": 0.02, "percent_on_the_guest": 1}, "lowest_empty_orbital": {"eV": 3.43, "percent_on_the_guest": 44}}, "-1": {"nearest_atoms_Å": {"O": [2.0, 2.01, 2.05, 2.1], "La": [3.14, 3.17, 3.27]}, "guest_off_its_site_Å": 1.15, "largest_move_of_a_host_atom_Å": 0.35, "the_cell's_moment_μB": 0, "highest_filled_orbital": {"eV": 0.39, "percent_on_the_guest": 40}, "lowest_empty_orbital": {"eV": 4.6, "percent_on_the_guest": 48}}, "-3": {"nearest_atoms_Å": {"O": [2.05, 2.06, 2.83, 3.09], "La": [3.08, 3.11, 3.13]}, "guest_off_its_site_Å": 1.22, "largest_move_of_a_host_atom_Å": 1.08, "the_cell's_moment_μB": 0, "highest_filled_orbital": {"eV": 1.9, "percent_on_the_guest": 63}, "lowest_empty_orbital": {"eV": 5.26, "percent_on_the_guest": 8}}}}, "DD-RSH-CAM": {"moments_and_shares": "Hirshfeld's and Voronoi's, in our DFT code", "nearest_atoms_of_the_replaced_atom_Å": {"O": [2.36, 2.36, 2.36, 2.44, 2.73, 2.73, 2.73]}, "by_charge": {"+3": {"nearest_atoms_Å": {"O": [1.89, 1.9, 2.04, 2.06, 2.74], "La": [3.22, 3.29]}, "guest_off_its_site_Å": 1.03, "largest_move_of_a_host_atom_Å": 2.03, "the_cell's_moment_μB": 2, "moment_on_the_guest_μB": 0.62, "highest_filled_orbital": {"eV": -0.04, "percent_on_the_guest": 1}, "lowest_empty_orbital": {"eV": 3.19, "percent_on_the_guest": 49}}, "+2": {"nearest_atoms_Å": {"O": [1.96, 1.97, 2.04, 2.07, 2.39, 3.35], "La": [3.29]}, "guest_off_its_site_Å": 0.83, "largest_move_of_a_host_atom_Å": 1.99, "the_cell's_moment_μB": 1, "moment_on_the_guest_μB": 0.67, "highest_filled_orbital": {"eV": 0.25, "percent_on_the_guest": 11}, "lowest_empty_orbital": {"eV": 3.64, "percent_on_the_guest": 58}}, "-1": {"nearest_atoms_Å": {"O": [2.0, 2.0, 2.05, 2.08], "La": [3.13, 3.16, 3.27]}, "guest_off_its_site_Å": 1.15, "largest_move_of_a_host_atom_Å": 0.37, "the_cell's_moment_μB": 0, "highest_filled_orbital": {"eV": 0.2, "percent_on_the_guest": 30}, "lowest_empty_orbital": {"eV": 6.04, "percent_on_the_guest": 44}}, "-2": {"nearest_atoms_Å": {"O": [2.09, 2.09, 2.35, 2.95], "La": [3.16, 3.17, 3.38]}, "guest_off_its_site_Å": 1.06, "largest_move_of_a_host_atom_Å": 0.69, "the_cell's_moment_μB": 1, "moment_on_the_guest_μB": 0.78, "highest_filled_orbital": {"eV": 1.02, "percent_on_the_guest": 43}, "lowest_empty_orbital": {"eV": 5.62, "percent_on_the_guest": 58}}, "-3": {"nearest_atoms_Å": {"O": [2.06, 2.06, 2.84, 3.09], "La": [3.08, 3.12, 3.13]}, "guest_off_its_site_Å": 1.21, "largest_move_of_a_host_atom_Å": 1.09, "the_cell's_moment_μB": 0, "highest_filled_orbital": {"eV": 2.13, "percent_on_the_guest": 64}, "lowest_empty_orbital": {"eV": 6.3, "percent_on_the_guest": 7}}}}}, "structure": {"host": {"relaxed_in": "r²SCAN", "relaxed_by": "our DFT code", "cell": {"a": 3.935, "c": 6.127}, "sites": [["La", "2d", "1/3", "2/3", 0.2462], ["O", "1a", 0, 0, 0], ["O", "2d", "1/3", "2/3", 0.6461]], "starting_structure": "a calculated one from the Materials Project"}, "defect_in_r²SCAN": {"supercell_vectors_Å": [[7.871, 0.0, -6.127], [-3.935, 6.816, -6.127], [3.935, 6.816, 6.127]], "the_16_nearest_atoms_from_the_guest_by_charge_Å": {"+3, not settled": [["O", -0.48, 1.84, 0.32], ["O", 1.33, -1.4, 0.34], ["O", -0.73, -0.37, 1.88], ["O", -1.08, -1.56, -0.79], ["O", 1.23, 0.69, -1.55], ["O", -0.5, -2.49, -1.73], ["La", 3.41, -0.3, -0.15], ["La", -0.55, 1.87, 2.87], ["La", 1.31, -1.46, 2.91], ["La", 1.48, 3.2, -0.21], ["O", -2.87, 1.08, -1.79], ["La", -0.66, 1.97, -3.12], ["La", 1.42, -1.3, -3.25], ["O", -0.59, -0.27, -3.88], ["O", 3.4, 1.98, 0.44], ["O", 3.29, -0.3, 2.26]], "+2": [["O", -0.72, 1.82, 0.19], ["O", 1.25, -1.54, 0.27], ["O", -0.84, -0.43, 1.83], ["O", 1.2, 0.67, -1.61], ["O", -1.34, -1.73, -0.99], ["La", 3.25, -0.36, -0.22], ["La", -0.73, 1.8, 2.76], ["La", 1.3, 3.11, -0.27], ["O", -0.73, -2.72, -1.88], ["La", 1.18, -1.53, 2.8], ["O", -3.07, 0.98, -1.85], ["La", 1.25, -1.39, -3.27], ["La", -0.82, 1.89, -3.16], ["O", 3.25, 1.94, 0.38], ["O", 3.16, -0.35, 2.19], ["O", 1.19, 3.06, 2.16]], "+1": [["O", 1.55, -0.93, 1.07], ["O", 0.03, 1.81, 1.06], ["O", -1.58, -0.88, 1.06], ["O", -0.02, -1.82, -1.12], ["O", 1.59, 0.9, -1.12], ["O", -1.57, 0.93, -1.12], ["La", 1.92, -1.1, -2.76], ["La", -1.91, -1.11, -2.76], ["La", -0.01, 2.22, -2.76], ["O", 0.0, 0.01, -3.58], ["La", 1.94, -3.28, 0.33], ["La", 1.87, 3.32, 0.33], ["O", 0.0, 0.0, 3.83], ["La", 3.82, -0.04, 0.31], ["La", -1.87, 3.33, 0.31], ["La", -1.95, -3.29, 0.31]], "-1": [["O", 1.08, -1.69, 0.08], ["O", -0.93, 1.78, 0.12], ["O", -0.85, -0.5, 1.81], ["O", 1.03, 0.6, -1.73], ["La", 1.1, 2.91, -0.43], ["La", 3.1, -0.53, -0.48], ["La", 1.08, -1.66, 2.63], ["La", -0.9, 1.74, 2.64], ["O", -3.08, -1.74, 0.23], ["O", 3.1, 1.76, 0.17], ["O", 1.04, 2.89, 1.98], ["O", 3.06, -0.57, 1.94], ["O", -3.11, 0.79, -2.09], ["O", -0.89, -3.1, -2.12], ["La", -0.98, 1.72, -3.34], ["La", 1.0, -1.71, -3.34]], "-3": [["O", -0.96, 1.82, 0.03], ["O", 1.16, -1.7, 0.01], ["O", 1.26, 0.92, -2.34], ["O", -0.94, -0.55, 2.89], ["La", 1.13, -1.58, 2.41], ["La", 3.04, -0.36, -0.65], ["La", -0.89, 1.77, 2.43], ["La", 1.06, 2.91, -0.58], ["O", -2.91, -1.71, 0.13], ["O", 3.06, 1.9, 0.07], ["O", 3.12, -0.5, 1.77], ["O", 1.02, 2.97, 1.87], ["O", -0.79, -3.05, -2.26], ["O", -3.13, 0.68, -2.25], ["La", 1.05, -1.65, -3.55], ["La", -0.82, 1.77, -3.57]]}}}, "notes": {"on all the methods": ["Charges from +3 to −3 were calculated, in a supercell of 60 atoms whose images lie 10.0 Å apart. There, at one mean-value k-point, away from Γ, VASP relaxed 131 defect structures with PBEsol, and then, with r²SCAN, the best at each charge that the defect held. A relaxation stops, often at its first step in the second functional, once it is predicted to gain under 4 meV more in the first or 8 meV in the second (16 after its first step), and that gain is counted. One that runs out of steps may have up to 50 meV left. The size correction (after Kumagai and Oba) uses a static permittivity of 26 to 27 by axis. Of the structures in PBEsol, 76 began from random distortions, at charges of +3, +2, +1, 0, −1, −2 and −3, and one of these came to no usable end. Where PBEsol left other forms near the best there, the lowest few were relaxed in r²SCAN too. Last, 20 in PBEsol began from the best structure of a nearby charge. That stage found no clearly lower state that is counted. Since the first supercell's size can decide between close structures, one more of them, at a charge of +3, was relaxed in r²SCAN in a larger one too. No clearly lower state came of that.", "No charge more positive than +3 was calculated, though it may reach one, so a level may be missing, and the formation energy too high.", "Only the nearest neighbours are listed, so longer bonds may be left out.", "Every value leaves out spin–orbit coupling, which in r²SCAN hardly changes the host's gap.", "The host was relaxed with its symmetry kept. On a coarser k-mesh that both codes took, VASP's gap with the supercell's PAW files differs from our DFT code's in HSE06 by +0.012 eV (+0.2%), and in DD-RSH-CAM by +0.013 eV (+0.2%).", "DD-RSH-CAM's share of exact exchange comes from the electronic permittivity in r²SCAN, and wasn't made self-consistent. Fitted to the screening in the random-phase approximation on r²SCAN's bands, its inverse range is 1.44 Å⁻¹.", "The search can still miss a lower structure. In 91 settled defects of a random sample, twelve further random starting structures at each charge that they held lowered the least energy at some Fermi level by over 0.1 eV in 11, in r²SCAN's first supercell. The median of those falls was 0.4 eV (17% of the gap), and the largest 1.9 eV. Counting unstable charges too, 27 of 424 states fell by over 0.1 eV. This record's values include no such further random structures.", "To scale any error here, 0.1 eV is 1.9% of this crystal's gap in HSE06. The tests and other runs of ours that the methods' notes cite mostly used earlier builds of the programs."], "on r²SCAN": ["Aligned by the mean electrostatic potential, HSE06's valence-band top lies 0.69 eV below r²SCAN's, and its conduction-band bottom 0.35 eV above r²SCAN's, whose gap is 4.24 eV with the supercell's settings. Unless it is said below, a deep level stays put while those edges move, so its depth changes by that edge's shift.", "With r²SCAN, VASP also relaxed the states that are stable or nearly so in a larger supercell, of 120 atoms whose images lie 13.6 Å apart, and corrected them likewise. That changed their energies by −0.05 eV at +3, −0.05 eV at +2, −0.16 eV at +1, +0.03 eV at 0, +0.04 eV at −1, +0.07 eV at −2 and +0.10 eV at −3. The results include those changes, while the structures and the relaxation that follows a capture are the first cell's. Any other charge takes the change of the nearest one that was repeated. Counting from the valence-band top, the first cell alone gave (+3/+2) at 0.82 eV; (+2/+1) at 0.96 eV; (+1/−1) at 1.39 eV; (−1/−3) at 3.25 eV. A still larger cell might move (+2/+1) and (+1/−1) by up to as much again, either way.", "The level (+1/−1) takes more than one electron at once (negative U), and there the charge 0 lies 0.13 eV higher. The level (−1/−3) takes more than one electron at once (negative U), and there the charge −2 lies 0.16 eV higher.", "At a charge of −1, it has 4 O at 2.01 to 2.10 Å, where La had 7 O at 2.37 to 2.73 Å (of which 3 O are now 3.55 to 3.86 Å away), and lies 1.1 Å off the site. At a charge of +1, it has 6 O at 2.10 to 2.14 Å, where La had 7 O at 2.37 to 2.73 Å (of which 1 O is now 3.83 Å away), and lies 0.3 Å off the site, and one O atom has moved 1.1 Å away from the defect's site. At a charge of −3, it has 3 O at 2.06 to 2.81 Å, where La had 7 O at 2.37 to 2.73 Å (of which 4 O are now 3.09 to 3.92 Å away), and lies 1.2 Å off the site, and one O atom has moved 1.1 Å away from the defect's site. At a charge of +2, with one unpaired electron and 72% of the atoms' spin on one Pd and one O, it has 5 O at 1.97 to 2.40 Å, where La had 7 O at 2.37 to 2.73 Å (of which 2 O are now 3.39 to 3.72 Å away), and lies 0.9 Å off the site, and one O atom has moved 2.0 Å off its site, and two O have formed a bond of 1.47 Å. At a charge of +3, it has 5 O at 1.93 to 2.09 Å, where La had 7 O at 2.37 to 2.73 Å (of which 2 O are now 3.08 to 3.55 Å away), and lies 0.7 Å off the site, and one O atom has moved 1.9 Å off its site, and two O have formed a bond of 1.45 Å.", "At a charge of −3 the defect can capture a hole from the valence-band top, which frees 3.12 eV. The atoms then move, by 4.0 amu^½ Å in mass-weighted distance, and give 1.05 eV to phonons, so the emission peaks at 2.06 eV. Of that relaxation, 0.31 eV is the correction for the cell's size, mostly for the ions' polarisation beyond it. The motion and its forces are only those within the cell. By the forces that set off that motion, the phonons' mean energy is 39 meV, and so the Huang–Rhys factor is 27. That makes the band 0.48 eV wide at half its height in the cold, and 0.60 eV at 300 K. The two states' parabolas cross 1.0 eV up, which is the classical barrier to capture without light. Any error in HSE06's gap passes into these energies. This capture is at the level (−2/−3), 3.12 eV above the valence-band top and 2.17 eV below the conduction-band bottom. That isn't among the levels above, since the state at a charge of −2 misses being stable by 0.16 eV where it comes nearest. In that state, with one unpaired electron and 71% of the atoms' spin on one Pd, it has 3 O at 2.07 to 2.33 Å, where La had 7 O at 2.37 to 2.73 Å (of which 4 O are now 2.99 to 3.76 Å away), and lies 1.1 Å off the site, and one O atom has moved 0.7 Å away from the defect's site. Stiff modes rule the phonons' mean energy, so the Huang–Rhys factor is a lower bound. This isn't the light of a transition within Pd's own d or f shells, which wasn't calculated. The hole is taken from its band's edge, though by this method it first traps itself in this crystal, by 0.55 eV, which would lower the zero-phonon line by as much. In our tests of an earlier version of this method in GaN, emission peaks were 0.15 to 0.9 eV too low, or 4 to 26% of its gap.", "Where Pd has a partly filled d or f shell, its levels are less sure, since r²SCAN misplaces such a shell. The spin isn't settled, since in the first supercell, with two unpaired electrons the charge of +3 lies only about 0.10 eV higher than with none. Much of the conduction-band bottom lies on La, whose 4f levels r²SCAN misplaces, so the defect's levels are less sure than usual.", "O₂ is taken as no richer than at 1000 K and 1 bar, and all else is at 0 K. With the Fermi level less than 0.37 eV above the valence-band top, or less than 1.92 eV below the conduction-band bottom, its energy is below zero, so it would form until it had pushed the Fermi level back.", "The charge +2 is stable by only 0.02 eV, which is within this method's error, so it may not be stable at all. HSE06 often makes so wide a gap too narrow, by a few tenths of an eV or, in the widest, by over 2 eV, so levels may lie further from one edge or both than is given, and one just inside the true gap may be missed. The edges' error also passes into the formation energies of charged states, and of those with a shallow or localised carrier.", "At a charge of +3 or +2, some of the holes are in a bond between the host's own O atoms. In r²SCAN the lowest such bond that we found in the perfect crystal, calculated likewise, has its own level (+2/0) 0.62 eV above the valence-band top. To move two of the defect's holes into one far away would cost 0.43 eV at +3 and 1.24 eV at +2.", "The chemical potentials rest on energies at 0 K in r²SCAN, by our DFT code, of the elements, the host and any competing phases, each relaxed within its symmetry and searched for lower magnetic states in small cells. Those phases were picked from lists of known and predicted crystals by earlier calculations and learned potentials' estimates, so one may have been missed. Unmeasured cells that seem to be only the host with a little of the guest weren't counted."], "on HSE06": ["Our DFT code then relaxed the perfect cell and eight of the defect's structures in HSE06, on the same lattice. The perfect cell's atoms moved by up to 0.01 Å, which gained 0.01 eV, and the defect's structures were given the same moves beforehand. The valence-band top and the gap of 5.23 eV are HSE06's by our DFT code for the crystal's own cell, whose atoms were relaxed likewise, but on a k-mesh and with its symmetry kept. That narrowed the gap by 0.05 eV.", "At each structure's end our DFT code searched for a lower electronic state, with the net spin free. The atoms were held in that search, so it can miss a state that is lower only once they have moved. For the states that count it found none more than 0.03 eV lower.", "With r²SCAN, VASP also relaxed the states that are stable or nearly so in a larger supercell, of 120 atoms whose images lie 13.6 Å apart, and corrected them likewise. That changed their energies by −0.05 eV at +3, −0.05 eV at +2, −0.16 eV at +1, +0.03 eV at 0, +0.04 eV at −1, +0.07 eV at −2 and +0.10 eV at −3. HSE06 wasn't run in that cell, and its energies at those charges are given the same changes. A still larger cell might move a level by up to as much again, either way. Any other charge takes the change of the nearest one that was repeated.", "As the Fermi level rises through the gap, the defect's charge goes from +3 to +2, then +1, then −1, then −3. (+3/+2) lies 0.79 eV above the valence-band top and 4.45 eV below the conduction-band bottom. (+2/+1) lies 1.22 eV above the valence-band top and 4.01 eV below the conduction-band bottom. (+1/−1) lies 1.26 eV above the valence-band top and 3.97 eV below the conduction-band bottom. It takes more than one electron at once (negative U), and there the charge 0 lies 0.11 eV higher. (−1/−3) lies 3.22 eV above the valence-band top and 2.02 eV below the conduction-band bottom. It takes more than one electron at once, but there the charge −2 lies 0.09 eV higher, so near that a negative U isn't shown.", "Counting from the valence-band top, the study from r²SCAN's energies, in HSE06's gap of 5.28 eV on r²SCAN's structure, has (+3/+2) at 0.82 eV; (+2/+1) at 0.85 eV; (+1/−1) at 1.49 eV; (−1/−3) at 3.28 eV.", "At a charge of −1, it has 4 O at 2.00 to 2.10 Å, where La had 7 O at 2.36 to 2.73 Å (of which 3 O are now 3.58 to 3.88 Å away), and lies 1.1 Å off the site. At a charge of +1, it has 6 O at 2.08 to 2.12 Å, where La had 7 O at 2.36 to 2.73 Å (of which 1 O is now 3.83 Å away), and lies 0.3 Å off the site, and one O atom has moved 1.1 Å away from the defect's site. At a charge of −3, it has 3 O at 2.05 to 2.83 Å, where La had 7 O at 2.36 to 2.73 Å (of which 4 O are now 3.09 to 3.96 Å away), and lies 1.2 Å off the site, and one O atom has moved 1.1 Å away from the defect's site. At a charge of +2, with one unpaired electron and 54% of the atoms' spin on one Pd, it has 5 O at 1.96 to 2.38 Å, where La had 7 O at 2.36 to 2.73 Å (of which 2 O are now 3.36 to 3.75 Å away), and lies 0.9 Å off the site, and one O atom has moved 2.0 Å off its site, and two O have formed a bond of 1.45 Å. At a charge of +3, with two unpaired electrons and 72% of the atoms' spin on one Pd and two O, it has 4 O at 1.90 to 2.08 Å, where La had 7 O at 2.36 to 2.73 Å (of which 3 O are now 2.73 to 3.87 Å away), and lies 1.0 Å off the site, and one O atom has moved 2.0 Å off its site, and two O have formed a bond of 1.32 Å.", "The defect's own relaxation in HSE06 gained 0.35 eV at +3, 0.05 eV at +2, 0.05 eV at +1, 0.03 eV at 0, 0.03 eV at −1, 0.02 eV at −2 and 0.02 eV at −3.", "The following capture's numbers are only for information, and aren't settled, since one of its two states isn't counted as stable. At a charge of −3 the defect can capture a hole from the valence-band top, which frees 3.13 eV. The atoms then move, by 4.1 amu^½ Å in mass-weighted distance, and give 1.11 eV to phonons, so the emission peaks at 2.02 eV. Of that relaxation, 0.31 eV is the correction for the cell's size, mostly for the ions' polarisation beyond it. The motion and its forces are only those within the cell. By the forces that set off that motion, the phonons' mean energy is 41 meV, and so the Huang–Rhys factor is 27. That makes the band 0.50 eV wide at half its height in the cold, and 0.62 eV at 300 K. The two states' parabolas cross 0.91 eV up, which is the classical barrier to capture without light. Any error in HSE06's gap passes into these energies. This capture is at the level (−2/−3), 3.13 eV above the valence-band top and 2.10 eV below the conduction-band bottom. That isn't among the levels above, since the state at a charge of −2 misses being stable by 0.09 eV where it comes nearest. In that state, with one unpaired electron and 71% of the atoms' spin on one Pd, it has 3 O at 2.08 to 2.34 Å, where La had 7 O at 2.36 to 2.73 Å (of which 4 O are now 2.97 to 3.79 Å away), and lies 1.1 Å off the site, and one O atom has moved 0.7 Å away from the defect's site.", "Where Pd has a partly filled d or f shell, its levels are less sure, since its starting structures and spins come from semilocal functionals, and a hybrid too can misplace such a shell. Much of the conduction-band bottom lies on La, whose 4f levels r²SCAN misplaces, so the defect's levels are less sure than usual.", "HSE06 often makes so wide a gap too narrow, by a few tenths of an eV or, in the widest, by over 2 eV, so levels may lie further from one edge or both than is given, and one just inside the true gap may be missed.", "The search can miss holes that are trapped on separate anions, and the hybrid was given a further start for them only where its notes say so, on one choice of atoms. So a state with several holes may lie lower than any here, by some tenths of an eV or more, which would move or add levels on the valence band's side.", "At a charge of +3 or +2, some of the holes are in a bond between the host's own O atoms. In HSE06 the lowest such bond that we found in the perfect crystal, calculated likewise, has its own level (+2/0) 0.79 eV above the valence-band top. To move two of the defect's holes into one far away would cost 0.44 eV at +3 and 1.03 eV at +2."], "on DD-RSH-CAM": ["Our DFT code then relaxed the perfect cell and eight of the defect's structures in DD-RSH-CAM, on the same lattice. The perfect cell's atoms moved by up to 0.01 Å, which gained 0.03 eV, and the defect's structures were given the same moves beforehand. The valence-band top and the gap of 6.23 eV are DD-RSH-CAM's by our DFT code for the crystal's own cell, whose atoms were relaxed likewise, but on a k-mesh and with its symmetry kept. That narrowed the gap by 0.07 eV. DD-RSH-CAM's share of exact exchange falls from 100% at short range to 22% at long range, which is the inverse of the crystal's electronic permittivity, and is half way between at 0.3 Å.", "At each structure's end our DFT code searched for a lower electronic state, with the net spin free. The atoms were held in that search, so it can miss a state that is lower only once they have moved. For the states that count it found none more than 0.03 eV lower.", "With r²SCAN, VASP also relaxed the states that are stable or nearly so in a larger supercell, of 120 atoms whose images lie 13.6 Å apart, and corrected them likewise. That changed their energies by −0.05 eV at +3, −0.05 eV at +2, −0.16 eV at +1, +0.03 eV at 0, +0.04 eV at −1, +0.07 eV at −2 and +0.10 eV at −3. DD-RSH-CAM wasn't run in that cell, and its energies at those charges are given the same changes. A still larger cell might move a level by up to as much again, either way. Any other charge takes the change of the nearest one that was repeated.", "As the Fermi level rises through the gap, the defect's charge goes from +3 to +2, then −1, then −2, then −3. (+3/+2) lies 1.63 eV above the valence-band top and 4.60 eV below the conduction-band bottom. (+2/−1) lies 1.93 eV above the valence-band top and 4.30 eV below the conduction-band bottom. It takes more than one electron at once (negative U), and there the charge +1 lies 0.35 eV higher and 0 lies 0.21 eV higher. (−1/−2) lies 3.80 eV above the valence-band top and 2.43 eV below the conduction-band bottom. (−2/−3) lies 4.03 eV above the valence-band top and 2.20 eV below the conduction-band bottom.", "Counting from the valence-band top, the study from r²SCAN's energies, in HSE06's gap of 5.3 eV, has (+3/+2) at 0.82 eV; (+2/+1) at 0.85 eV; (+1/−1) at 1.49 eV; (−1/−3) at 3.28 eV. That puts (+3/+2) 4.46 eV, (+2/+1) 4.43 eV, (+1/−1) 3.79 eV and (−1/−3) 2.01 eV below HSE06's conduction-band bottom.", "At a charge of −1, it has 4 O at 2.00 to 2.08 Å, where La had 7 O at 2.36 to 2.73 Å (of which 3 O are now 3.61 to 3.90 Å away), and lies 1.1 Å off the site. At a charge of −2, with one unpaired electron and 76% of the atoms' spin on one Pd, it has 3 O at 2.09 to 2.35 Å, where La had 7 O at 2.36 to 2.73 Å (of which 4 O are now 2.95 to 3.77 Å away), and lies 1.1 Å off the site. At a charge of −3, it has 3 O at 2.06 to 2.84 Å, where La had 7 O at 2.36 to 2.73 Å (of which 4 O are now 3.09 to 3.96 Å away), and lies 1.2 Å off the site, and one O atom has moved 1.1 Å away from the defect's site. At a charge of +2, with one unpaired electron and 64% of the atoms' spin on one Pd, it has 5 O at 1.96 to 2.39 Å, where La had 7 O at 2.36 to 2.73 Å (of which 2 O are now 3.35 to 3.75 Å away), and lies 0.8 Å off the site, and one O atom has moved 2.0 Å off its site, and two O have formed a bond of 1.44 Å. At a charge of +3, with two unpaired electrons and 75% of the atoms' spin on one Pd and two O, it has 4 O at 1.89 to 2.06 Å, where La had 7 O at 2.36 to 2.73 Å (of which 3 O are now 2.74 to 3.88 Å away), and lies 1.0 Å off the site, and one O atom has moved 2.0 Å off its site, and two O have formed a bond of 1.30 Å.", "At a charge of +1 it can rearrange, but the best such structure that was found misses being stable by 0.35 eV where it comes nearest: it has 6 O at 2.08 Å, where La had 7 O at 2.36 to 2.73 Å (of which 1 O is now 3.85 Å away), and lies 0.3 Å off the site, and one O atom has moved 1.1 Å away from the defect's site.", "The defect's own relaxation in DD-RSH-CAM gained 0.63 eV at +3, 0.12 eV at +2, 0.12 eV at +1, 0.09 eV at 0, 0.05 eV at −1, 0.05 eV at −2 and 0.05 eV at −3.", "At a charge of −2 the defect can capture a hole from the valence-band top, which frees 3.80 eV. The atoms then move, by 6.5 amu^½ Å in mass-weighted distance, and give 2.20 eV to phonons, so the emission peaks at 1.60 eV. Of that relaxation, 0.31 eV is the correction for the cell's size, mostly for the ions' polarisation beyond it. The motion and its forces are only those within the cell. By the forces that set off that motion, the phonons' mean energy is 38 meV, and so the Huang–Rhys factor is 57. That makes the band 0.69 eV wide at half its height in the cold, and 0.86 eV at 300 K. The two states' parabolas cross 0.29 eV up, which is the classical barrier to capture without light. Any error in DD-RSH-CAM's gap passes into these energies. Stiff modes rule the phonons' mean energy, so the Huang–Rhys factor is a lower bound. This isn't the light of a transition within Pd's own d or f shells, which wasn't calculated. This hybrid's light, as it's calculated here, wasn't checked against measurement.", "Where Pd has a partly filled d or f shell, its levels are less sure, since its starting structures and spins come from semilocal functionals, and a hybrid too can misplace such a shell. Much of the conduction-band bottom lies on La, whose 4f levels r²SCAN misplaces, so the defect's levels are less sure than usual.", "The charge −2 is stable by only 0.12 eV, which is within this method's error, so it may not be stable at all. In our tests on oxides of Zn, Cd or main-group metals, DD-RSH-CAM's gap was usually wider than the measured one, in nine of them by 0.7 eV on average. So this gap may be too wide, and levels may lie nearer one edge or both than is given.", "The search can miss holes that are trapped on separate anions, and the hybrid was given a further start for them only where its notes say so, on one choice of atoms. So a state with several holes may lie lower than any here, by some tenths of an eV or more, which would move or add levels on the valence band's side.", "At a charge of +3 or +2, some of the holes are in a bond between the host's own O atoms. In DD-RSH-CAM the lowest such bond that we found in the perfect crystal, calculated likewise, has its own level (+2/0) 1.58 eV above the valence-band top. To move two of the defect's holes into one far away would cost 0.75 eV at +3 and 0.92 eV at +2."]}, "run_times": ["HSE06 single point, with a search for lower states, in our DFT code, 2 runs (60 atoms): 315 to 433 s each on 8 vCPUs (AMD EPYC).", "HSE06 relaxation, with a search for lower states, in our DFT code, 9 runs (60 atoms): 194 to 5,817 s each on 8 vCPUs (AMD EPYC, Intel Xeon).", "HSE06 band edges of the host in our DFT code (5 atoms): 12 s on 16 vCPUs (AMD EPYC).", "HSE06 relaxation of the host's own cell in our DFT code (5 atoms): 23 s on 8 vCPUs (AMD EPYC).", "HSE06 band edges of the host in our DFT code (5 atoms): 26 s on 8 vCPUs (AMD EPYC).", "DD-RSH-CAM single point, with a search for lower states, in our DFT code, 2 runs (60 atoms): 232 to 382 s each on 8 vCPUs (AMD EPYC).", "DD-RSH-CAM relaxation, with a search for lower states, in our DFT code, 9 runs (60 atoms): 399 to 5,248 s each on 8 vCPUs (AMD EPYC, Intel Xeon).", "DD-RSH-CAM band edges of the host in our DFT code (5 atoms): 14 s on 16 vCPUs (AMD EPYC).", "DD-RSH-CAM relaxation of the host's own cell in our DFT code (5 atoms): 40 s on 8 vCPUs (Intel Xeon).", "DD-RSH-CAM band edges of the host in our DFT code (5 atoms): 98 s on 8 vCPUs (Intel Xeon).", "HSE06 single point of a reference in our DFT code, 2 runs (1 to 4 atoms): 21 to 67 s each on 8 vCPUs (AMD EPYC).", "r²SCAN single point, with a search for lower states, in our DFT code, 6 runs (60 atoms): 45 to 107 s each on 8 vCPUs (AMD EPYC, Intel Xeon).", "r²SCAN single point of a reference in our DFT code, 2 runs (1 to 4 atoms): 3 to 5 s each on 8 vCPUs (AMD EPYC).", "G₀W₀ of the host in our DFT code (5 atoms): 14 s on 16 vCPUs (AMD EPYC).", "G₀W₀ of a doped supercell in our DFT code, 4 runs (60 atoms): 126 to 314 s each on 16 vCPUs (Intel Xeon)."]}